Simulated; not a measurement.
{"formula": "Cu3Sn", "space_group": "Cmcm", "property": "barrier to an atom's migration", "of": {"atom": "Cu", "mechanism": "vacancy", "path": "the easiest"}, "method": {"name": "r²SCAN in a supercell, on paths from nudged elastic bands in the learned potential PET-MAD", "program": "The DFT code, with UPET 0.3.1 and ASE 3.30 for the paths", "known_error": "For vacancies in eight pure metals in our tests, plain r²SCAN missed measured barriers by 0.12 eV on average."}, "notes": ["The barrier is the least energy, above the lowest form of one isolated vacancy, at which the hops that were found join into an endless path. The energy to make the vacancy, its binding to other defects, and zero-point motion are left out.", "The supercell has 160 atoms and repeats every 10.2 Å, with the crystal's lattice held. The vacancy is neutral, since the crystal is a metal.", "The potential's own values, the neighbours at the saddle and the size corrections come from structures that the learned potential PET-MAD relaxed and DFT didn't. The potential was trained on r²SCAN.", "Each energy has its own size correction, for the strain between the defect and its periodic copies, which the potential finds in a cell of 320 atoms. The nearest copies lie hardly farther off in the larger cell, so it shows only part of the strain.", "An element's sites are numbered in the order in which the structure lists them.", "Fixed settings of the search for hops, unless a run says otherwise: BFGS relaxes the defect's forms to 0.015 eV/Å or for 150 steps, whichever comes first. A band starts with 5 to 9 images between its ends, and has springs of 1 eV/Å² and the improved tangent. FIRE moves it to 0.3 eV/Å or for 25 steps, and then, with its top image climbing and looser limits for the others, to 0.04 eV/Å or for 80 steps. A band that passes a resting place is split there. A top image that hasn't settled is then moved on its own, by BFGS. A hop is given up if its ends relax to other places, if over 0.12 eV/Å is left on its top image, or if an atom jumps over 2.2 Å between images. In a larger cell BFGS relaxes each form and saddle to 0.01 eV/Å or for 110 steps, with a saddle kept from moving along its band. Any band still running 120 minutes into the search is stopped, and so is any relaxation at 180 minutes.", "Fixed settings of DFT's correction of a hop: it takes up to 10 quasi-Newton steps, which start from the potential's force constants and move no atom over 0.2 Å. They end once the next is predicted to change the energy by under 0.02 eV, or 0.06 after the last that is allowed, and that change is added. A saddle whose first forces reach 0.15 eV/Å (rms) is also tested by a step off it, if any step is left.", "The values leave out spin–orbit coupling.", "The remaining notes are on the crystal's structure and ground state.", "r²SCAN puts grey tin, the reference for Sn, about 0.1 eV per atom too far below white tin, the metal (against the real difference in Mehl et al., arXiv:2010.07168). So a metal's formation energy can be about 0.1 eV too high for each Sn atom, as our fit to measured intermetallics also finds, with a wide scatter. That changes its energy above the hull only where elemental Sn is a competing phase."], "caution": "Some of these results are doubtful; see the notes after them.", "values": {"barrier_eV": 0.48, "path_crosses_the_crystal": "along a", "hops_calculated_in_DFT": [{"between": "Cu7 and Cu7", "length_Å": 2.67, "direction": "along a", "saddle_above_the_lowest_form_eV": 0.48}, {"between": "Cu8 and Cu8", "length_Å": 2.7, "direction": "along a", "saddle_above_the_lowest_form_eV": 0.51}, {"between": "Cu9 and Cu9", "length_Å": 2.7, "direction": "along a", "saddle_above_the_lowest_form_eV": 0.52}, {"between": "Cu6 and Cu1", "length_Å": 2.6, "saddle_above_the_lowest_form_eV": 0.54}, {"between": "Cu10 and Cu10", "length_Å": 2.72, "direction": "along a", "saddle_above_the_lowest_form_eV": 0.56}, {"between": "Cu6 and Cu6", "length_Å": 2.61, "direction": "in the bc plane", "saddle_above_the_lowest_form_eV": 0.63}], "energy_above_the_lowest_form_eV": {"Cu10": 0.0, "Cu9": 0.01, "Cu8": 0.01, "Cu7": 0.02, "Cu5": 0.02, "Cu2": 0.03, "Cu4": 0.03, "Cu3": 0.04, "Cu6": 0.07, "Cu1": 0.07}, "neighbours_of_the_moving_atom": {"at_the_limiting_saddle": "6 Cu at 2.45 to 2.76 Å and 2 Sn at 2.46 to 2.60 Å", "nearest_other_atom_there": "Cu at 3.27 Å", "nearest_Cu_there_had_they_not_moved": "2.32 to 2.86 Å", "nearest_Cu_when_it_is_on_its_lattice_site": "8 at 2.57 to 2.95 Å"}, "size_correction_in_the_barrier_eV": 0.0, "by_the_learned_potential_alone": {"barrier_eV": 0.54, "energies_along_the_limiting_hop_without_size_correction_eV": [0.0, 0.16, 0.41, 0.53, 0.42, 0.16, 0.01], "limiting_hop_bows_by_Å": 0.2}}, "structure": {"cell": {"a": 5.482, "b": 47.904, "c": 4.274}, "sites": [["Cu", "4c", 0, 0.0302, 0.25], ["Cu", "4c", 0, 0.1293, 0.25], ["Cu", "4c", 0, 0.2296, 0.25], ["Cu", "4c", 0, 0.3298, 0.25], ["Cu", "4c", 0, 0.4305, 0.25], ["Cu", "8g", 0.2368, 0.9844, 0.25], ["Cu", "8g", 0.244, 0.5843, 0.25], ["Cu", "8g", 0.2459, 0.6845, 0.25], ["Cu", "8g", 0.2465, 0.7845, 0.25], ["Cu", "8g", 0.2484, 0.8845, 0.25], ["Sn", "4c", 0, 0.534, 0.25], ["Sn", "4c", 0, 0.6344, 0.25], ["Sn", "4c", 0, 0.7344, 0.25], ["Sn", "4c", 0, 0.8343, 0.25], ["Sn", "4c", 0, 0.9336, 0.25]], "relaxed_in": "r²SCAN", "starting_structure": "a measured one from the Crystallography Open Database"}, "ground_state": {"method": "r²SCAN", "program": "dft", "energy_above_hull_meV_per_atom": 31, "magnetic_order": "none"}, "notes_on_the_results": {"notes": ["As the potential relaxes it, without DFT, the vacancy is lowest at Cu5. It is as low at Cu3, as low at Cu4, as low at Cu2 and 0.01 eV higher at Cu7.", "For the lowest vacancy, the limiting saddle, the other forms and 1 of the other saddles, DFT's energy is that of a structure which the potential relaxed and DFT didn't, since DFT's forces on it were already small. The path also needs 1 other kind of hop, with a lower saddle, which this calculation left to the potential. Only hops between Cu's own sites were tried, though in an alloy a path through another element's may be lower.", "On the potential's vacancy and saddle, r²SCAN found forces of 0.02 eV/Å (rms), so small that the energy to be gained by relaxing was only estimated.", "By the potential alone, on structures that it relaxed and with its size corrections, joining hops into one network in the ac plane takes 0.11 eV more than its own easiest path.", "Joining hops into one network in all three directions takes 1.16 eV, by a calculation that rests partly on structures which only the potential relaxed.", "In the supercell the potential has 0.53 eV for the saddle that limits its own easiest path, and on the same structures, with no atom moved, a second potential, PET-OMat, has 0.40 eV.", "The search follows a limited number of forms and hops, and can miss a lower path. Of 51 candidate hops, 27 were followed to a saddle."]}, "run_times": {"this_property": ["The learned potential PET-MAD, relaxations and nudged elastic bands for a vacancy's hops (159 atoms, at least 27 paths, minima and saddles relaxed again with 319 atoms): 19 min on 16 vCPUs (AMD EPYC).", "The learned potential PET-MAD, finite-difference Hessian to precondition DFT's steps, 16 runs (159 atoms): 2.9 to 4.8 min each on 4 vCPUs, summing to 67 min.", "r²SCAN single point, 20 runs (159 atoms, 32 k-points): 5.8 to 12 min each on 16 vCPUs, summing to 2.9 h.", "Together these used 56 vCPU-hours."]}}